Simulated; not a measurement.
{"formula": "LaB4", "space_group": "P4/mbm", "property": "relaxed structure and ground state", "method": {"name": "r²SCAN0", "program": "dft", "in_general": "The crystal is relaxed with density functional theory in a plane-wave PAW code, using r²SCAN0, a hybrid of r²SCAN with a quarter of exact exchange, with spin. DFT starts from a learned potential's guess (PET-MAD or PET-OMat) where that lies near the starting structure, and from the starting structure too where the guess goes far. A few collinear magnetic orders are tried wherever a moment survives, and the relaxation keeps the starting symmetry unless such an order lowers it. All this is at 0 K, for perfectly ordered crystals, without zero-point energy, spin–orbit coupling, a Hubbard U or long-range dispersion forces. Here r²SCAN relaxes each crystal first and searches its magnetic orders. r²SCAN0 then relaxes it again on a coarser k-mesh, and its energy is corrected to the usual mesh by the change that r²SCAN shows between the two. In HSE06, where we tested it, that leaves an error of about 2 meV per atom in an insulator, and up to 20 in a metal. Where both functionals give a crystal no moments and a gap of over 0.15 eV, and r²SCAN shows that the coarser mesh displaces its structure, that is corrected in the same way."}, "notes": ["r²SCAN0 began from r²SCAN's result, and ran on a coarser k-mesh. Its energy is corrected to the usual mesh by the change that r²SCAN shows between the two, which in a metal leaves it uncertain by 5 to 20 meV per atom."], "structure": {"cell": {"a": 7.305, "c": 4.177}, "sites": [["La", "4g", 0.1825, 0.6825, 0], ["B", "4e", 0, 0, 0.2078], ["B", "4h", 0.4112, 0.9112, 0.5], ["B", "8j", 0.0392, 0.1722, 0.5]], "relaxed_in": "r²SCAN0", "starting_structure": "a measured one from the Crystallography Open Database", "before_relaxation": {"space_group": "P4/mbm", "cell": {"a": 7.324, "c": 4.181}, "sites": [["La", "4g", 0.1834, 0.6834, 0], ["B", "4e", 0, 0, 0.2088], ["B", "4h", 0.4116, 0.9116, 0.5], ["B", "8j", 0.0394, 0.1743, 0.5]]}}, "values": {"volume_Å3_per_atom": 11.14, "density_g_per_cm3": 5.43, "formation_energy_eV_per_atom": -0.652, "magnetic_order": "none"}, "measured": ["Measured at an unlisted temperature: a = 7.324 Å and c = 4.181 Å (Kato et al., Acta Crystallographica B, 1974; COD 2105437). The relaxed volume is 0.6% smaller. In the measured cell, the relaxed fractional coordinates put every atom within 0.02 Å of its measured place."], "notes_on_the_results": {"notes": ["Relaxed LaB₄: space group P4/mbm, 20 atoms in the primitive cell, 11.14 Å³ per atom, 5.43 g/cm³", "Neighbours: La has 18 B at 2.81 to 3.15 Å and 5 La (1 at 3.77 and 4 at 3.78 Å). B1 has 5 B (1 at 1.74 and 4 at 1.78 Å) and 4 La at 2.81 Å. B2 has 3 B (2 at 1.78 and 1 at 1.84 Å) and 6 La (4 at 2.96 and 2 at 3.15 Å). B3 has 5 B (3 at 1.78 and 2 at 1.82 Å) and 4 La (2 at 2.85 and 2 at 2.92 Å).", "Formation energy: −0.652 eV per atom, from double hcp La (space group P6_3/mmc) and α-rhombohedral B (space group R-3m).", "Magnetism: no moments.", "r²SCAN had relaxed the crystal to 11.23 Å³ per atom.", "Band gap (r²SCAN0): not settled. The run ends with no gap, but an unscreened hybrid keeps a slight overlap of bands that its start had, so a gap of a few tenths of an eV isn't ruled out."]}, "run_times": {"this_calculation": ["r²SCAN single point, 4 runs (20 atoms): from 7 s (160 k-points, light settings) to 11 s (54 k-points, spin-polarised) on 4 vCPUs (AMD EPYC), summing to 35 s.", "r²SCAN single point, 2 runs (20 atoms, 384 k-points): 5 to 12 s each on 16 vCPUs.", "r²SCAN relaxation (20 atoms, 160 k-points, 6 steps): 6 s on 16 vCPUs (AMD EPYC).", "r²SCAN0 relaxation (20 atoms, 54 k-points, 6 steps): 4.0 min on 16 vCPUs (Intel Xeon).", "Together these used 72 vCPU-minutes."]}}